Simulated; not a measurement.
{"formula": "KHg(CN)2I", "space_group": "Cmcm", "property": "infrared spectrum", "method": {"name": "r²SCAN+rVV10, from the harmonic vibrations at Γ and the Born charges, with the response to a field in r²SCAN", "program": "dft", "known_error": "In our tests of r²SCAN on 200 measured infrared and Raman lines of 41 crystals, half of the frequencies were within 1.6% and nine in ten within 7%, soft ones worst, but no intensity was compared with a measurement."}, "notes": ["By symmetry, the optical modes are 6Ag + 4B1g + 2B2g + 6B3g, seen in Raman spectra alone; 7B1u + 7B2u + 4B3u, seen in infrared spectra alone; and 3Au, seen in neither.", "Only a few kinds of bond are examined in naming a mode's motion, so it may also stretch others.", "The lines are at their harmonic, transverse frequencies. Stability away from Γ wasn't calculated. Intensities are areas, averaged over directions and for a mole of the formula as it's written. A relative one has the largest as 100, and is null where symmetry forbids the line. Brackets give the direction of the field that is absorbed. Only the main shares of the kinetic energy are given.", "The values leave out spin–orbit coupling.", "The remaining notes are on the crystal's structure and ground state.", "The gap in r²SCAN+rVV10 is typically 20 to 30% too narrow, by our tests.", "With spin–orbit coupling a gap in r²SCAN+rVV10 is usually too narrow, so it needn't be nearer the real one than the gap without."], "caution": "Some of these results are doubtful; see the notes after them.", "structure": {"cell": {"a": 4.394, "b": 15.98, "c": 9.542}, "sites": [["K", "4c", 0, 0.2373, 0.25], ["Hg", "4a", 0, 0, 0], ["C", "8f", 0, 0.1231, 0.5563], ["N", "8f", 0, 0.1934, 0.5857], ["I", "4c", 0, 0.553, 0.25]], "relaxed_in": "r²SCAN+rVV10", "starting_structure": "a calculated one from the Materials Project"}, "values": {"infrared_active_lines": 18, "strongest_line_cm-1": 145, "its_intensity_km_per_mol": 81.5, "total_intensity_km_per_mol": 527, "highest_polar_longitudinal_frequency_cm-1": 2238, "lines": [{"frequency_cm-1": 33, "symmetry": "Au", "relative_intensity": null, "raman_active": false, "kinetic_energy": "Hg 98%"}, {"frequency_cm-1": 36, "symmetry": "B1u (∥ c)", "relative_intensity": 27, "raman_active": false, "kinetic_energy": "Hg 75%"}, {"frequency_cm-1": 42, "symmetry": "B3u (∥ a)", "relative_intensity": 45, "raman_active": false, "kinetic_energy": "Hg 49%, I 20%, K 17%"}, {"frequency_cm-1": 45, "symmetry": "B1u (∥ c)", "relative_intensity": 51, "raman_active": false, "kinetic_energy": "Hg 53%, N 20%, I 18%"}, {"frequency_cm-1": 47, "symmetry": "Ag", "relative_intensity": null, "raman_active": true, "kinetic_energy": "I 97%"}, {"frequency_cm-1": 53, "symmetry": "B2u (∥ b)", "relative_intensity": 0, "raman_active": false, "kinetic_energy": "Hg 56%, I 37%"}, {"frequency_cm-1": 66, "symmetry": "B2u (∥ b)", "relative_intensity": 11, "raman_active": false, "kinetic_energy": "Hg 63%, I 33%"}, {"frequency_cm-1": 68, "symmetry": "B1u (∥ c)", "relative_intensity": 39, "raman_active": false, "kinetic_energy": "K 44%, I 42%"}, {"frequency_cm-1": 69, "symmetry": "B3u (∥ a)", "relative_intensity": 32, "raman_active": false, "kinetic_energy": "I 48%, K 32%, N 17%"}, {"frequency_cm-1": 69, "symmetry": "B1g", "relative_intensity": null, "raman_active": true, "kinetic_energy": "I 73%, K 21%"}, {"frequency_cm-1": 76, "symmetry": "B3g", "relative_intensity": null, "raman_active": true, "kinetic_energy": "K 61%, N 27%"}, {"frequency_cm-1": 77, "symmetry": "B1g", "relative_intensity": null, "raman_active": true, "kinetic_energy": "K 49%, I 27%, N 18%"}, {"frequency_cm-1": 79, "symmetry": "B3g", "relative_intensity": null, "raman_active": true, "kinetic_energy": "I 90%"}, {"frequency_cm-1": 91, "symmetry": "Ag", "relative_intensity": null, "raman_active": true, "kinetic_energy": "K 94%"}, {"frequency_cm-1": 104, "symmetry": "B2u (∥ b)", "relative_intensity": 64, "raman_active": false, "kinetic_energy": "K 86%"}, {"frequency_cm-1": 112, "symmetry": "B1u (∥ c)", "relative_intensity": 66, "raman_active": false, "kinetic_energy": "N 51%, K 35%"}, {"frequency_cm-1": 113, "symmetry": "Au", "relative_intensity": null, "raman_active": false, "kinetic_energy": "N 86%", "motion": "shifts CN groups"}, {"frequency_cm-1": 128, "symmetry": "B2g", "relative_intensity": null, "raman_active": true, "kinetic_energy": "N 70%, C 30%", "motion": "shifts CN groups"}, {"frequency_cm-1": 137, "symmetry": "B3g", "relative_intensity": null, "raman_active": true, "kinetic_energy": "N 40%, K 37%, C 18%", "motion": "shifts CN groups"}, {"frequency_cm-1": 145, "symmetry": "B3u (∥ a)", "relative_intensity": 100, "raman_active": false, "kinetic_energy": "N 49%, K 41%"}, {"frequency_cm-1": 148, "symmetry": "B1g", "relative_intensity": null, "raman_active": true, "kinetic_energy": "N 47%, K 30%, C 22%", "motion": "shifts CN groups"}, {"frequency_cm-1": 164, "symmetry": "B2u (∥ b)", "relative_intensity": 4, "raman_active": false, "kinetic_energy": "N 83%", "motion": "shifts CN groups"}, {"frequency_cm-1": 165, "symmetry": "Ag", "relative_intensity": null, "raman_active": true, "kinetic_energy": "N 69%, C 27%", "motion": "shifts CN groups"}, {"frequency_cm-1": 292, "symmetry": "B2g", "relative_intensity": null, "raman_active": true, "kinetic_energy": "C 70%, N 30%", "motion": "turns CN groups"}, {"frequency_cm-1": 293, "symmetry": "B1g", "relative_intensity": null, "raman_active": true, "kinetic_energy": "C 70%, N 30%", "motion": "turns CN groups"}, {"frequency_cm-1": 306, "symmetry": "B3g", "relative_intensity": null, "raman_active": true, "kinetic_energy": "C 73%, N 26%", "motion": "turns CN groups"}, {"frequency_cm-1": 311, "symmetry": "Ag", "relative_intensity": null, "raman_active": true, "kinetic_energy": "C 71%, N 29%", "motion": "turns CN groups"}, {"frequency_cm-1": 339, "symmetry": "B3u (∥ a)", "relative_intensity": 23, "raman_active": false, "kinetic_energy": "C 83%, N 15%", "motion": "turns CN groups"}, {"frequency_cm-1": 343, "symmetry": "Au", "relative_intensity": null, "raman_active": false, "kinetic_energy": "C 84%", "motion": "turns CN groups"}, {"frequency_cm-1": 348, "symmetry": "B1u (∥ c)", "relative_intensity": 33, "raman_active": false, "kinetic_energy": "C 84%", "motion": "turns CN groups"}, {"frequency_cm-1": 362, "symmetry": "B2u (∥ b)", "relative_intensity": 1, "raman_active": false, "kinetic_energy": "C 84%", "motion": "turns CN groups"}, {"frequency_cm-1": 389, "symmetry": "B3g", "relative_intensity": null, "raman_active": true, "kinetic_energy": "N 57%, C 43%", "motion": "shifts CN groups"}, {"frequency_cm-1": 393, "symmetry": "Ag", "relative_intensity": null, "raman_active": true, "kinetic_energy": "N 57%, C 43%", "motion": "shifts CN groups"}, {"frequency_cm-1": 423, "symmetry": "B1u (∥ c)", "relative_intensity": 13, "raman_active": false, "kinetic_energy": "N 47%, C 34%, Hg 19%", "motion": "shifts CN groups"}, {"frequency_cm-1": 426, "symmetry": "B2u (∥ b)", "relative_intensity": 89, "raman_active": false, "kinetic_energy": "N 47%, C 34%, Hg 19%", "motion": "shifts CN groups"}, {"frequency_cm-1": 2237, "symmetry": "B1u (∥ c)", "relative_intensity": 7, "raman_active": false, "kinetic_energy": "C 57%, N 43%", "motion": "stretches C–N"}, {"frequency_cm-1": 2238, "symmetry": "B2u (∥ b)", "relative_intensity": 40, "raman_active": false, "kinetic_energy": "C 57%, N 43%", "motion": "stretches C–N"}, {"frequency_cm-1": 2239, "symmetry": "B3g", "relative_intensity": null, "raman_active": true, "kinetic_energy": "C 57%, N 43%", "motion": "stretches C–N"}, {"frequency_cm-1": 2240, "symmetry": "Ag", "relative_intensity": null, "raman_active": true, "kinetic_energy": "C 57%, N 43%", "motion": "stretches C–N"}]}, "ground_state": {"method": "r²SCAN+rVV10", "program": "dft", "energy_above_hull_meV_per_atom": 368, "magnetic_order": "none"}, "notes_on_the_results": {"notes": ["The second strongest line, at 426 cm⁻¹, is 89% as strong as the strongest, so a small error could make them change places.", "The Born charges, as means over directions and each element's atoms, are 1.27 for K, 2.21 for Hg, −0.40 for C, −0.57 for N and −1.55 for I. A line's dipole needn't follow from the mean Born charges, since their principal values run from 1.14 to 2.97 for Hg, from −0.59 to −0.09 for C, from −0.91 to −0.39 for N and from −1.97 to −0.77 for I."]}, "run_times": {"this_property": ["r²SCAN+rVV10 finite-difference Γ-point phonons with their ground state (14 atoms, 48 k-points): 85 s on 16 vCPUs (Intel Xeon).", "r²SCAN DFPT permittivity and Born charges with their ground state (14 atoms, 48 k-points, further k-points of its own for the field's response): 44 s on 16 vCPUs (Intel Xeon).", "Together these used 34 vCPU-minutes."]}}